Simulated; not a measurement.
{"defect": "interstitial O", "place": "5.3 Å into the amorphous ZrO₂ from interface 1, amorphous ZrO₂ under amorphous Al₂O₃", "stack": "amorphous ZrO₂ on amorphous Al₂O₃", "series": ["interstitial O beside site 90 in a stack of amorphous HfO₂ on amorphous Al₂O₃, and in stacks made from the same glass, by the share of Zr among Hf and Zr"], "model": "The clean cell has 250 atoms and is 11.0 × 11.0 Å in the plane. It repeats 12 Å of amorphous ZrO₂ and 11 Å of amorphous Al₂O₃, with no vacuum. The periodic stack has 12 Å of amorphous ZrO₂ and 11 Å of amorphous Al₂O₃, with two abrupt interfaces and no hydrogen. Both glasses were melted and quenched together, with walls to keep their cations from mixing, on the learned potential NEP89, and then annealed on the learned potential PET-MAD, while a restraint kept the layers from polarising along the normal. This one was chosen from 8 that r²SCAN relaxed, by their energies, gaps, built-in fields and odd coordinations. It was made with Hf, of which Zr then replaced all. r²SCAN aged it by keeping whichever of 294 local disturbances lowered it, and relaxed its atoms and its period at a fixed area. The glass rearranged a little on that replacement, with atoms moving by up to 1.3 Å. It is one model of many possible local structures.", "method": "Plane-wave PAW DFT in our DFT code, with waves that fade out about a cutoff of 510 eV and end at 561, the one k-point (¼, ¼, ¼) and 0.01 eV of Gaussian smearing. The meta-GGA r²SCAN and the screened hybrid HSE06 each relaxed all the atoms, at a fixed lattice. The learned potential PET-MAD, which knows no charge, relaxed 122 starts near this site and proposed 32 forms. Rough neutral single points, and then the relaxed states' orbitals, suggested which charges could be stable with the Fermi level between about -0.3 and 5.3 eV on HSE06's scale below. No charge past ±4 was tried, nor past ±2 in a cell that differs from the clean one only by an O atom or an added H. r²SCAN relaxed the likeliest forms, and some that were built by rule, with the charge +2, +1, 0, −1 or −2. In each charge that it held, it also relaxed any new form among the lowest two that another learned potential found from those forms and 32 or more distortions. That search had two rounds, whose starts and forms are counted together, repeats included. The second had more and other distortions, and handed up to twice as many forms to r²SCAN. HSE06 relaxed the lowest of them and further starts, with the charge +2, +1, 0, −1 or −2. Each charge's lowest state was then solved again, in every functional, with a free spin and a search for lower electronic states. A charge counts only if it stays at the defect. Its periodic images are removed by this study's own solution of Komsa and Pasquarello's model, with a Gaussian charge and a fitted dipole between layers of calculated permittivity, lined up at the far atoms. As a check, HSE06 relaxed each state again in a cell of twice the area, without that search. A layer's band edges are calculated apart, in the same functional on a k-mesh, and lined up by the potential at its inner atoms. They are the bulk material's, and lack a thin layer's confinement, though a monolayer's are those of the lone sheet. A crystal's have r²SCAN's shift from spin–orbit coupling, which nothing else has, and a glass's lie in the tails of its bands. No energy has vibrations or temperature.", "known_errors": "Against 10 measured levels of dangling bonds at Si and SiC under SiO₂, HSE06 was 0.58 eV off on average (28% of the gap). That failed our check, as it did no better between like cases than predicting no change. On Si its +1/0 levels were on average 0.31 eV too low (28%), and its 0/−1 levels 0.13 eV too high (12%). On SiC those of a C adatom over a second-layer C, which may not be the measured centre, were 2.01 eV too high (62%). Against 46 measured levels of main-group defects in bulk crystals, placed in the middle of such stacks' channels, HSE06 gave a value for 43, and was 0.13 eV off on average (7% of the gap). That missed our marks, but beat predicting no change between like cases. Against 24 measured levels of transition metals placed likewise, HSE06 was 0.18 eV off on average (13% of the gap). That passed our check. Against 9 measured levels in insulators, which are less surely assigned, HSE06 gave a value for 7, and was 0.54 eV off on average (8% of the insulator's calculated gap), mostly too low. That missed our marks, but beat predicting no change between like cases. Against 36 measured valence offsets at insulators, HSE06 was 0.73 eV off on average (36% of their size), mostly too low. That missed our marks, but beat predicting no change between like cases. HSE06's isotropic hyperfine couplings were a median of 22% from 9 measured ones. That missed our marks, but beat predicting no change between like cases. A 4×4 k-mesh moved r²SCAN's formation energies of seven defects by up to 0.03 eV (about 1%) in a stack on Si that is 12 Å wide, and a Si vacancy's by 0.18 eV (about 5%) in one of 11 Å. The search for forms had one round unless the method says two, and it can miss a lower one, above all in a glass. After one round, a harder search put some charge over 0.1 eV lower in r²SCAN in 18 of 70 random defects, by 0.55 eV on average (19% of those formation energies) and up to 1.3. After two, a third round did so in 8 of 50 others, by 0.47 eV on average (23% of those formation energies) and up to 1.0. A state with fewer than two unpaired electrons had our DFT code's light search for lower electronic states, and its standard one lowered none of 180 such states. In 139 defects, VASP's r²SCAN levels on the same structures differed by 0.02 eV on average (0.8% of the first layer's HSE06 gap).", "notes": ["In charge 0 the atoms ended in different forms in HSE06 and r²SCAN, so part of their difference is one of structure.", "In HSE06's charge +2 the added atom has pushed one of the stack's own over 2 Å away. The place given is the added atom's, and the trap may lie several Å from it.", "A cell of twice the area moves HSE06's energy of charge −1 by +0.30 eV and −2 by +0.48 eV, so the values aren't converged to better than that.", "A level within about 1 eV of an edge of amorphous ZrO₂ may be that of a carrier which the glass traps by itself, beside the defect.", "In charge −1 it lies 5.6 Å into the amorphous ZrO₂ from interface 2, amorphous ZrO₂ over amorphous Al₂O₃.", "In charge −2 it lies 5.7 Å into the amorphous ZrO₂ from interface 2, amorphous ZrO₂ over amorphous Al₂O₃.", "In the cell of twice the area, the stack rearranged far from the defect in charge +2, so that gives no check."], "conventions": "Edges, levels and orbitals count from each functional's own valence edge of amorphous ZrO₂, where that layer comes nearest to the defect. A formation energy has the Fermi level there, and exchanges atoms with O₂ molecules. Atoms keep their numbers in the clean stack. The near atoms' places count from the defect's centre, with z across the layers. Each is at its periodic image nearest that, so a bond may cross the cell's edge. An IAO charge is an atom's charge in our DFT code's intrinsic atomic orbitals. A distortion includes any shift of whole layers against each other, which so small a cell can exaggerate.", "band_edges_eV": {"HSE06": {"amorphous ZrO₂": {"valence": 0.0, "conduction": 5.06}, "amorphous Al₂O₃": {"valence": -0.02, "conduction": 5.41}}, "HISS": {"amorphous ZrO₂": {"valence": 0.0, "conduction": 5.85}, "amorphous Al₂O₃": {"valence": -0.1, "conduction": 6.41}}, "TASK": {"amorphous ZrO₂": {"valence": 0.0, "conduction": 4.67}, "amorphous Al₂O₃": {"valence": 0.04, "conduction": 6.16}}, "r²SCAN": {"amorphous ZrO₂": {"valence": 0.0, "conduction": 3.99}, "amorphous Al₂O₃": {"valence": 0.06, "conduction": 4.44}}}, "lowest held charges as the Fermi level rises through the gap of amorphous ZrO₂": {"HSE06": ["+2", "+1", "0", "−2"], "HISS": ["+2", "+1", "0", "−2"], "TASK": ["+2", "+1", "−2"], "r²SCAN": ["+2", "+1", "0", "−2"]}, "charge_transition_levels": [{"charges": "+2/+1", "eV": {"HSE06": 0.72, "HISS": 1.11, "TASK": 0.18, "r²SCAN": 0.03}, "against amorphous ZrO₂": {"in the gap": ["HSE06", "HISS", "TASK", "r²SCAN"]}, "in_HSE06": {"both_charges_can_be_the_lowest": true, "note": "The two charges differ in their bonds, so the distortion and any relaxation energy include that rebonding, which may have a barrier.", "from the edges of amorphous ZrO₂, eV": {"over_valence": 0.72, "under_conduction": 4.35}, "from the edges of amorphous Al₂O₃, eV": {"over_valence": 0.74, "under_conduction": 4.7}}}, {"charges": "+1/0", "eV": {"HSE06": 1.57, "HISS": 2.03, "TASK": 0.8, "r²SCAN": 0.64}, "against amorphous ZrO₂": {"in the gap": ["HSE06", "HISS", "TASK", "r²SCAN"]}, "in_HSE06": {"both_charges_can_be_the_lowest": true, "mass_weighted_distortion_angstrom_root_u": 8.0, "note": "The two charges differ in their bonds, so the distortion and any relaxation energy include that rebonding, which may have a barrier.", "from the edges of amorphous ZrO₂, eV": {"over_valence": 1.57, "under_conduction": 3.49}, "from the edges of amorphous Al₂O₃, eV": {"over_valence": 1.59, "under_conduction": 3.84}, "at the fixed atoms of charge +1": {"vertical_level_eV": 3.29, "relaxation_energy_eV": 1.72}, "at the fixed atoms of charge 0": {"vertical_level_eV": 0.08, "relaxation_energy_eV": 1.49}, "eV in a cell of twice the area": 1.53}}, {"charges": "0/−1", "eV": {"HSE06": 2.52, "HISS": 3.18, "TASK": 1.38, "r²SCAN": 1.57}, "against amorphous ZrO₂": {"in the gap": ["HSE06", "HISS", "TASK", "r²SCAN"]}, "in_HSE06": {"both_charges_can_be_the_lowest": false, "mass_weighted_distortion_angstrom_root_u": 24.2, "note": "The two charges differ in their bonds, so the distortion and any relaxation energy include that rebonding, which may have a barrier.", "from the edges of amorphous ZrO₂, eV": {"over_valence": 2.52, "under_conduction": 2.54}, "from the edges of amorphous Al₂O₃, eV": {"over_valence": 2.54, "under_conduction": 2.89}, "eV in a cell of twice the area": 2.81}}, {"charges": "0/−2", "eV": {"HSE06": 1.72, "HISS": 2.24, "TASK": 0.8, "r²SCAN": 0.94}, "against amorphous ZrO₂": {"in the gap": ["HSE06", "HISS", "TASK", "r²SCAN"]}, "in_HSE06": {"both_charges_can_be_the_lowest": true, "mass_weighted_distortion_angstrom_root_u": 25.9, "note": "The two charges differ in their bonds, so the distortion and any relaxation energy include that rebonding, which may have a barrier.", "from the edges of amorphous ZrO₂, eV": {"over_valence": 1.72, "under_conduction": 3.35}, "from the edges of amorphous Al₂O₃, eV": {"over_valence": 1.74, "under_conduction": 3.7}, "eV in a cell of twice the area": 1.95}}, {"charges": "−1/−2", "eV": {"HSE06": 0.92, "HISS": 1.3, "TASK": 0.21, "r²SCAN": 0.3}, "against amorphous ZrO₂": {"in the gap": ["HSE06", "HISS", "TASK", "r²SCAN"]}, "in_HSE06": {"both_charges_can_be_the_lowest": false, "mass_weighted_distortion_angstrom_root_u": 5.9, "note": "The two charges differ in their bonds, so the distortion and any relaxation energy include that rebonding, which may have a barrier.", "from the edges of amorphous ZrO₂, eV": {"over_valence": 0.92, "under_conduction": 4.15}, "from the edges of amorphous Al₂O₃, eV": {"over_valence": 0.94, "under_conduction": 4.5}, "at the fixed atoms of charge −1": {"vertical_level_eV": 2.81, "relaxation_energy_eV": 1.89}, "eV in a cell of twice the area": 1.09}}], "U = E(q+1) + E(q−1) − 2E(q), in eV, by q": {"+1": {"HSE06": 0.85, "HISS": 0.93, "TASK": 0.62, "r²SCAN": 0.61}, "0": {"HSE06": 0.95, "HISS": 1.14, "TASK": 0.58, "r²SCAN": 0.93}, "−1": {"HSE06": -1.6, "HISS": -1.88, "TASK": -1.17, "r²SCAN": -1.27}}, "charge_states": [{"charge": "+2", "formation_energy_eV": {"HSE06": -1.62, "HISS": -2.63}, "in_HSE06": {"net_spin_moment_mu_B": 0, "atoms": [{"atom": "O251", "bonds_angstrom": {"O90": 1.421, "Zr40": 2.306, "Zr6": 2.397}, "bond_angles_degrees": [97.0, 100.3, 148.1], "iao_charge": -0.48}, {"atom": "Zr6", "bonds_angstrom": {"O194": 2.118, "O77": 2.121, "O57": 2.131, "O43": 2.137, "O234": 2.161, "O213": 2.176, "O251": 2.397}, "iao_charge": 1.59, "iao_charge_in_the_clean_stack": 1.59}, {"atom": "O90", "bonds_angstrom": {"O56": 1.399, "O251": 1.421}, "bond_angles_degrees": [108.2], "iao_charge": -0.01, "iao_charge_in_the_clean_stack": -0.81}, {"atom": "Zr7", "bonds_angstrom": {"O84": 2.033, "O102": 2.047, "O249": 2.07, "O207": 2.109, "O193": 2.163, "O109": 2.201}, "iao_charge": 1.57, "iao_charge_in_the_clean_stack": 1.57}, {"atom": "O52", "bonds_angstrom": {"Zr9": 2.015, "Zr5": 2.057, "Zr16": 2.32}, "bond_angles_degrees": [106.5, 114.6, 138.8], "iao_charge": -0.79, "iao_charge_in_the_clean_stack": -0.8}, {"atom": "O114", "bonds_angstrom": {"Zr1": 2.168, "Zr21": 2.175, "Zr4": 2.275}, "bond_angles_degrees": [108.1, 117.8, 129.2], "iao_charge": -0.86, "iao_charge_in_the_clean_stack": -0.87}, {"atom": "Zr28", "bonds_angstrom": {"O222": 1.935, "O57": 2.03, "O58": 2.074, "O79": 2.109, "O89": 2.128, "O184": 2.56}, "iao_charge": 1.62, "iao_charge_in_the_clean_stack": 1.62}, {"atom": "Zr36", "bonds_angstrom": {"O51": 2.011, "O47": 2.021, "O184": 2.071, "O175": 2.085, "O89": 2.144, "O75": 2.439}, "iao_charge": 1.61, "iao_charge_in_the_clean_stack": 1.62}], "new_bonds_angstrom": {"Zr6–O251": 2.4, "Zr9–O237": 2.24, "Zr40–O251": 2.31, "O56–O90": 1.4, "O90–O251": 1.42}, "broken_bonds_angstrom": {"Zr6–O90": 3.0, "Zr7–O52": 3.16, "Zr7–O114": 3.07, "Zr28–O90": 4.8, "Zr36–O237": 3.44, "Zr40–O90": 2.85, "O86–Al161": 2.77}, "largest_move_of_a_host_atom_angstrom": {"within 5 Å": 2.15, "beyond": 0.46}, "localised_orbitals": [{"eV": 0.0, "spin": "both", "filling": 1.0, "share_on_the_near_atoms": 0.82, "largest_shares": {"O90": 0.36, "O56": 0.14, "O251": 0.12, "O213": 0.11}}], "included_correction_for_periodic_images_eV": 0.1, "near_atoms_angstrom": {"O251": [0.43, -0.71, -0.07], "O90": [1.39, 0.11, 0.6], "Zr40": [-1.41, -0.01, 1.13], "O56": [1.84, 1.08, -0.3], "O104": [-0.66, 1.87, 1.08], "O89": [-2.22, -1.09, -0.63], "O111": [-0.93, 1.5, -1.85], "Zr26": [0.31, 2.55, -0.77], "O226": [-0.07, -1.01, 2.68], "Zr6": [1.83, -2.51, -0.78], "O213": [2.35, -2.01, 1.28], "O47": [-3.22, 1.03, 0.63], "O194": [3.27, -0.97, -0.97], "O179": [-2.68, -1.57, 1.78], "O79": [-0.34, -0.93, -3.44], "Zr28": [-1.63, -2.19, -2.35], "O57": [0.18, -3.05, -2.0], "Zr8": [0.88, -2.86, 2.29], "O77": [0.62, -3.75, 0.45], "O249": [1.87, 2.62, -2.2], "Zr5": [3.27, 0.83, -1.98], "Zr36": [-3.94, 0.13, -1.04], "O184": [-3.04, -0.12, -2.89], "Zr9": [3.62, 2.58, 0.94], "O58": [-2.65, -3.61, -1.23], "O43": [2.78, -3.06, -2.61], "O52": [4.27, 2.29, -0.94], "O234": [3.69, -3.47, -0.2], "O51": [-4.87, -1.48, -0.29], "O175": [-4.29, 1.94, -2.0], "O222": [-2.61, -2.79, -3.91], "Zr4": [1.45, 5.33, 0.68], "Zr1": [0.84, -4.66, -3.15], "O75": [5.16, -0.13, -2.54], "O114": [2.06, -5.26, -1.47], "O207": [4.18, 1.9, -3.72], "Zr7": [3.07, 3.68, -3.52], "O193": [1.91, 2.66, -5.03], "Zr16": [-4.92, 3.72, -1.24], "Zr21": [4.1, -4.59, -1.83], "O84": [4.6, 4.51, -2.46], "O102": [2.67, -5.41, -4.14], "O109": [4.15, 3.86, -5.43]}}, "higher_forms_without_the_electronic_search": {"HSE06": [{"eV_higher": 0.16, "net_spin_moment_mu_B": 0, "new_bonds_angstrom": {"Zr6–O251": 2.28, "Zr9–O237": 2.24, "O56–O251": 1.42, "O90–O251": 1.4}, "broken_bonds_angstrom": {"Zr7–O52": 3.2, "Zr9–O56": 3.21, "Zr28–O90": 3.08, "Zr36–O237": 3.39, "Zr38–O46": 2.9, "O86–Al161": 2.78}}], "r²SCAN": [{"eV_higher": 0.19, "net_spin_moment_mu_B": 0, "new_bonds_angstrom": {"Zr6–O251": 2.32, "Zr9–O237": 2.22, "O56–O251": 1.47, "O90–O251": 1.42}, "broken_bonds_angstrom": {"Zr7–O52": 3.16, "Zr9–O56": 3.03, "Zr28–O90": 3.01, "Zr36–O237": 3.37, "O86–Al161": 2.74}}, {"eV_higher": 0.3, "net_spin_moment_mu_B": 0, "new_bonds_angstrom": {"Zr9–O237": 2.29, "Zr26–O251": 2.38, "Zr40–O251": 2.38, "O90–O251": 1.36, "O111–O251": 1.56}, "broken_bonds_angstrom": {"Zr7–O52": 3.09, "Zr7–O114": 3.05, "Zr36–O237": 3.15, "Zr40–O90": 3.17, "O86–Al161": 2.68}}, {"eV_higher": 0.5, "net_spin_moment_mu_B": 0, "new_bonds_angstrom": {"Zr6–O114": 2.4, "Zr6–O251": 2.32, "Zr9–O237": 2.32, "Zr26–O90": 2.43, "O90–O251": 1.27}, "broken_bonds_angstrom": {"Zr6–O90": 3.16, "Zr7–O52": 3.17, "Zr7–O114": 3.34, "Zr28–O90": 3.59, "Zr36–O237": 3.28, "O86–Al161": 2.77}}, {"eV_higher": 0.55, "net_spin_moment_mu_B": 0, "new_bonds_angstrom": {"Zr4–O234": 2.53, "Zr19–O215": 2.38, "Zr31–O99": 2.36, "Zr36–O52": 2.28, "O48–O251": 1.54, "O56–O251": 1.4, "O71–Al121": 2.2}, "broken_bonds_angstrom": {"Zr5–O56": 2.98, "Zr7–O52": 3.65, "Zr16–O99": 2.93, "Zr20–O194": 3.16, "Zr36–O184": 3.23}}]}}, {"charge": "+1", "formation_energy_eV": {"HSE06": -0.91, "HISS": -1.53, "r²SCAN": -0.12}, "in_HSE06": {"net_spin_moment_mu_B": 1, "atoms": [{"atom": "O251", "bonds_angstrom": {"O90": 1.289, "Zr6": 2.262, "Zr28": 2.793}, "bond_angles_degrees": [97.0, 105.0, 105.1], "iao_charge": -0.21}, {"atom": "O90", "bonds_angstrom": {"O251": 1.289, "Zr40": 2.204, "Zr8": 2.493}, "bond_angles_degrees": [115.3, 122.0, 122.7], "iao_charge": -0.21, "iao_charge_in_the_clean_stack": -0.81}, {"atom": "Zr6", "bonds_angstrom": {"O43": 2.092, "O77": 2.113, "O57": 2.144, "O234": 2.149, "O213": 2.176, "O194": 2.206, "O251": 2.262, "O114": 2.477}, "iao_charge": 1.55, "iao_charge_in_the_clean_stack": 1.59}, {"atom": "Zr7", "bonds_angstrom": {"O249": 2.021, "O102": 2.046, "O84": 2.047, "O207": 2.08, "O193": 2.17, "O109": 2.21}, "iao_charge": 1.54, "iao_charge_in_the_clean_stack": 1.57}, {"atom": "O52", "bonds_angstrom": {"Zr9": 2.057, "Zr5": 2.058, "Zr16": 2.213}, "bond_angles_degrees": [103.4, 110.5, 146.0], "iao_charge": -0.78, "iao_charge_in_the_clean_stack": -0.8}, {"atom": "O114", "bonds_angstrom": {"Zr1": 2.174, "Zr21": 2.229, "Zr4": 2.29, "Zr6": 2.477}, "bond_angles_degrees": [82.9, 88.5, 90.4, 109.8, 119.5, 130.1], "iao_charge": -0.85, "iao_charge_in_the_clean_stack": -0.87}, {"atom": "Zr28", "bonds_angstrom": {"O222": 1.936, "O57": 2.042, "O58": 2.064, "O79": 2.11, "O89": 2.141, "O184": 2.595, "O251": 2.793}, "iao_charge": 1.61, "iao_charge_in_the_clean_stack": 1.62}, {"atom": "Zr36", "bonds_angstrom": {"O51": 2.036, "O47": 2.074, "O184": 2.091, "O89": 2.091, "O175": 2.119, "O75": 2.223}, "iao_charge": 1.6, "iao_charge_in_the_clean_stack": 1.62}], "new_bonds_angstrom": {"Zr6–O114": 2.48, "Zr6–O251": 2.26, "Zr8–O90": 2.49, "Zr9–O237": 2.29, "Zr28–O251": 2.79, "O90–O251": 1.29}, "broken_bonds_angstrom": {"Zr6–O90": 2.88, "Zr7–O52": 3.15, "Zr7–O114": 3.27, "Zr28–O90": 3.36, "Zr36–O237": 3.28, "O86–Al161": 2.76}, "largest_move_of_a_host_atom_angstrom": {"within 5 Å": 0.87, "beyond": 0.36}, "hirshfeld_spins": {"O251": 0.47, "O90": 0.44}, "hyperfine_couplings_MHz": [{"atom": "O251", "isotope": "O-17", "isotropic": -45.8, "principal_values": [-223.7, 40.8, 45.4]}, {"atom": "O90", "isotope": "O-17", "isotropic": -47.5, "principal_values": [-214.1, 33.7, 38.0]}, {"atom": "O57", "isotope": "O-17", "isotropic": -7.1, "principal_values": [-14.4, -3.4, -3.4]}, {"atom": "Zr40", "isotope": "Zr-91", "isotropic": 6.7, "principal_values": [6.0, 6.6, 7.4]}], "localised_orbitals": [{"eV": 2.81, "spin": "down", "filling": 0.0, "share_on_the_near_atoms": 0.95, "largest_shares": {"O251": 0.43, "O90": 0.4}}], "included_correction_for_periodic_images_eV": 0.01, "near_atoms_angstrom": {"O90": [-0.08, -1.15, 0.53], "O251": [0.38, -1.04, -0.67], "Zr40": [-1.75, 0.09, 1.26], "O104": [-0.59, 1.75, 1.16], "O111": [-0.74, 1.41, -1.82], "O56": [2.19, 1.25, -0.21], "Zr26": [0.52, 2.4, -0.65], "O89": [-2.41, -1.1, -0.63], "O226": [-0.1, -0.99, 2.91], "O213": [2.29, -1.87, 1.09], "Zr6": [1.89, -2.71, -0.88], "Zr28": [-1.59, -2.17, -2.3], "O79": [-0.31, -0.97, -3.47], "O47": [-3.39, 1.08, 0.61], "Zr8": [0.87, -2.74, 2.2], "O179": [-2.71, -1.69, 1.8], "O194": [3.35, -1.08, -1.15], "O57": [0.19, -3.14, -2.11], "O77": [0.6, -3.77, 0.42], "Zr5": [3.27, 0.86, -1.92], "O249": [1.91, 2.69, -2.27], "O184": [-3.0, -0.07, -2.89], "Zr36": [-4.05, 0.1, -1.1], "Zr9": [3.57, 2.5, 0.85], "O58": [-2.51, -3.66, -1.21], "O43": [2.86, -3.12, -2.69], "O175": [-4.2, 1.98, -2.06], "O52": [4.42, 2.3, -1.01], "O234": [3.74, -3.53, -0.16], "O51": [-4.93, -1.58, -0.35], "O222": [-2.6, -2.78, -3.84], "Zr4": [1.41, 5.32, 0.69], "O114": [2.06, -5.12, -1.44], "Zr1": [0.86, -4.73, -3.21], "O75": [5.25, -0.09, -2.52], "O207": [4.23, 1.88, -3.75], "Zr7": [3.15, 3.65, -3.55], "O193": [1.95, 2.66, -5.08], "Zr16": [-4.88, 3.7, -1.24], "Zr21": [4.19, -4.59, -1.84], "O84": [4.65, 4.53, -2.47], "O102": [2.69, -5.45, -4.16], "O109": [4.21, 3.85, -5.48]}}, "change of HSE06's formation energy in a cell of twice the area, eV": 0.05, "higher_forms_without_the_electronic_search": {"HSE06": [{"eV_higher": 0.07, "net_spin_moment_mu_B": 1, "new_bonds_angstrom": {"Zr6–O114": 2.46, "Zr9–O237": 2.29, "Zr40–O251": 2.18, "O90–O251": 1.28}, "broken_bonds_angstrom": {"Zr7–O52": 3.14, "Zr7–O114": 3.3, "Zr36–O237": 3.26, "Zr40–O90": 3.12, "O86–Al161": 2.76}}], "r²SCAN": [{"eV_higher": 0.04, "net_spin_moment_mu_B": 1, "new_bonds_angstrom": {"Zr6–O114": 2.5, "Zr9–O237": 2.3, "Zr40–O251": 2.19, "O90–O251": 1.31}, "broken_bonds_angstrom": {"Zr7–O52": 3.14, "Zr7–O114": 3.28, "Zr36–O237": 3.24, "Zr40–O90": 3.12, "O86–Al161": 2.74}}, {"eV_higher": 0.62, "net_spin_moment_mu_B": 1, "new_bonds_angstrom": {"Zr9–O251": 2.26, "Zr36–O52": 2.49, "O56–O251": 1.32}, "broken_bonds_angstrom": {"Zr7–O52": 3.63, "Zr9–O56": 3.0, "Zr16–O52": 2.87, "Zr36–O184": 3.04}}, {"eV_higher": 0.76, "net_spin_moment_mu_B": 1, "new_bonds_angstrom": {"Zr6–O251": 2.09, "Zr9–O90": 2.38, "Zr28–O251": 2.66, "Zr40–O251": 2.03, "O56–O90": 1.35}, "broken_bonds_angstrom": {"Zr6–O90": 3.66, "Zr7–O52": 3.18, "Zr28–O90": 5.87, "Zr40–O90": 3.75, "O86–Al161": 2.55}}]}}, {"charge": "0", "formation_energy_eV": {"HSE06": 0.66, "HISS": 0.51, "r²SCAN": 0.53}, "in_HSE06": {"net_spin_moment_mu_B": 0, "atoms": [{"atom": "O251", "bonds_angstrom": {"O90": 1.402, "Zr40": 2.061, "Zr26": 2.32}, "bond_angles_degrees": [106.6, 120.5, 122.5], "iao_charge": -0.4}, {"atom": "Zr36", "bonds_angstrom": {"O51": 2.052, "O47": 2.059, "O184": 2.081, "O89": 2.115, "O175": 2.129, "O75": 2.233}, "iao_charge": 1.61, "iao_charge_in_the_clean_stack": 1.62}, {"atom": "O237", "bonds_angstrom": {"Zr29": 2.073, "Zr14": 2.174, "Zr9": 2.33}, "bond_angles_degrees": [102.4, 103.6, 138.4], "iao_charge": -0.85, "iao_charge_in_the_clean_stack": -0.89}, {"atom": "Zr38", "bonds_angstrom": {"O202": 1.992, "O214": 2.047, "O219": 2.05, "O86": 2.186, "O189": 2.275, "O120": 2.36}, "iao_charge": 1.64, "iao_charge_in_the_clean_stack": 1.65}, {"atom": "O46", "bonds_angstrom": {"Zr18": 2.04, "Zr3": 2.068, "Zr25": 2.123}, "bond_angles_degrees": [99.9, 111.3, 142.2], "iao_charge": -0.76, "iao_charge_in_the_clean_stack": -0.79}, {"atom": "Zr40", "bonds_angstrom": {"O251": 2.061, "O47": 2.074, "O104": 2.079, "O179": 2.108, "O50": 2.19, "O89": 2.247, "O226": 2.366}, "iao_charge": 1.59, "iao_charge_in_the_clean_stack": 1.64}, {"atom": "O90", "bonds_angstrom": {"O251": 1.402, "Zr6": 2.126, "Zr28": 2.374}, "bond_angles_degrees": [104.1, 125.7, 126.6], "iao_charge": -0.45, "iao_charge_in_the_clean_stack": -0.81}, {"atom": "O86", "bonds_angstrom": {"Zr25": 2.138, "Zr38": 2.186, "Zr3": 2.27, "Zr37": 2.363}, "bond_angles_degrees": [92.5, 93.4, 95.0, 95.2, 111.0, 152.7], "iao_charge": -0.82, "iao_charge_in_the_clean_stack": -0.86}], "new_bonds_angstrom": {"Zr9–O237": 2.33, "Zr26–O251": 2.32, "Zr40–O251": 2.06, "O90–O251": 1.4}, "broken_bonds_angstrom": {"Zr36–O237": 3.2, "Zr38–O46": 2.84, "Zr40–O90": 3.02, "O86–Al161": 2.81}, "largest_move_of_a_host_atom_angstrom": {"within 5 Å": 0.64, "beyond": 0.38}, "localised_orbitals": [{"eV": 0.13, "spin": "both", "filling": 1.0, "share_on_the_near_atoms": 0.73, "largest_shares": {"O90": 0.28, "O251": 0.23, "O56": 0.11, "O249": 0.05}}, {"eV": 0.36, "spin": "both", "filling": 1.0, "share_on_the_near_atoms": 0.89, "largest_shares": {"O251": 0.38, "O90": 0.29, "O111": 0.07}}], "included_correction_for_periodic_images_eV": 0.0, "near_atoms_angstrom": {"O251": [0.0, 0.0, 0.0], "O90": [0.19, -1.06, -0.9], "Zr40": [-1.66, 0.04, 1.22], "Zr26": [0.48, 2.21, -0.54], "O104": [-0.78, 1.92, 1.25], "O56": [2.28, 1.27, -0.17], "O111": [-0.72, 1.61, -2.0], "O89": [-2.42, -1.11, -0.55], "O226": [-0.14, -1.02, 2.7], "O213": [2.18, -1.74, 1.09], "Zr6": [1.78, -2.47, -0.88], "Zr28": [-1.51, -2.11, -2.18], "O47": [-3.36, 1.07, 0.62], "Zr8": [0.9, -2.82, 2.19], "O79": [-0.34, -0.99, -3.55], "O194": [3.37, -1.05, -1.14], "O179": [-2.79, -1.63, 1.84], "O50": [-1.98, 0.34, 3.37], "Zr37": [-1.27, 0.81, -3.67], "O184": [-2.98, -0.04, -2.83], "Zr36": [-4.06, 0.12, -1.06], "Zr9": [3.6, 2.52, 0.85], "Zr14": [4.26, -1.64, 0.77], "O237": [4.65, 0.46, 1.16], "O175": [-4.2, 2.0, -2.03], "O51": [-4.95, -1.59, -0.34], "O75": [5.25, -0.07, -2.51], "Zr29": [5.14, 0.46, 3.17], "O86": [-2.94, 0.62, -5.34], "Zr3": [-4.6, 1.14, -3.89], "O219": [-3.75, 2.95, -4.62], "Zr18": [3.67, 1.78, -5.79], "Zr38": [-3.1, 2.46, -6.5], "O189": [-1.09, 1.84, -7.36], "O214": [-1.93, 4.14, -6.39], "Zr25": [-4.23, -0.51, -6.61], "O46": [-5.43, 1.02, -5.77], "O120": [-4.17, 1.02, -8.02], "O202": [-4.24, 3.87, -7.33]}}, "change of HSE06's formation energy in a cell of twice the area, eV": 0.01, "higher_forms_without_the_electronic_search": {"HSE06": [{"eV_higher": 0.05, "net_spin_moment_mu_B": 0, "new_bonds_angstrom": {"Zr6–O251": 2.09, "Zr9–O237": 2.32, "Zr26–O90": 2.19, "Zr28–O251": 2.58, "Zr37–O90": 2.31, "Zr40–O251": 2.01, "O90–O111": 1.46}, "broken_bonds_angstrom": {"Zr6–O90": 3.98, "Zr28–O90": 3.22, "Zr36–O237": 2.98, "O86–Al161": 2.7}}], "r²SCAN": [{"eV_higher": 0.1, "net_spin_moment_mu_B": 0, "new_bonds_angstrom": {"Zr9–O237": 2.32, "Zr26–O251": 2.3, "Zr40–O251": 2.07, "O90–O251": 1.43}, "broken_bonds_angstrom": {"Zr7–O52": 3.1, "Zr7–O114": 2.87, "Zr36–O237": 3.18, "Zr40–O90": 3.05, "O86–Al161": 2.8}}, {"eV_higher": 0.14, "net_spin_moment_mu_B": 0, "new_bonds_angstrom": {"Zr6–O251": 2.13, "Zr8–O90": 2.34, "Zr9–O237": 2.31, "Zr28–O251": 2.36, "O90–O251": 1.44}, "broken_bonds_angstrom": {"Zr28–O90": 3.21, "Zr36–O237": 3.14, "O86–Al161": 2.7}}, {"eV_higher": 0.22, "net_spin_moment_mu_B": 0, "new_bonds_angstrom": {"Zr6–O251": 2.31, "Zr8–O90": 2.41, "Zr28–O251": 2.72, "Zr40–O251": 2.27, "O90–O251": 1.48}}, {"eV_higher": 0.28, "net_spin_moment_mu_B": 0, "new_bonds_angstrom": {"Zr5–O251": 2.16, "Zr6–O56": 2.6, "Zr9–O251": 2.14, "Zr19–O234": 2.51, "O56–O251": 1.45}, "broken_bonds_angstrom": {"Zr6–O234": 3.04, "Zr9–O56": 3.3}}, {"eV_higher": 0.43, "net_spin_moment_mu_B": 0, "new_bonds_angstrom": {"Zr6–O251": 2.1, "Zr26–O251": 2.58, "O90–O251": 1.46}}, {"eV_higher": 0.61, "net_spin_moment_mu_B": 0, "new_bonds_angstrom": {"Zr10–O111": 2.14, "Zr26–O251": 2.25, "Zr32–O214": 2.67, "Zr34–O68": 2.27, "Zr37–O219": 2.3, "Zr37–O251": 2.73, "Zr38–O87": 2.36, "Zr40–O251": 2.35, "O71–Al121": 2.23, "O90–O251": 1.48, "O113–Al122": 1.98}, "broken_bonds_angstrom": {"Zr10–O198": 3.42, "Zr11–O113": 3.51, "Zr28–O90": 2.94, "Zr34–O42": 3.2, "Zr34–O214": 3.54, "Zr37–O236": 3.01, "Zr38–O120": 3.16, "O68–Al143": 2.3}}, {"eV_higher": 0.74, "net_spin_moment_mu_B": 0, "new_bonds_angstrom": {"Zr9–O251": 2.09, "Zr36–O52": 2.46, "O56–O251": 1.44}, "broken_bonds_angstrom": {"Zr7–O52": 3.58, "Zr36–O184": 3.06}}]}}, {"charge": "−1", "formation_energy_eV": {"HSE06": 3.18, "HISS": 3.68, "r²SCAN": 2.1}, "in_HSE06": {"net_spin_moment_mu_B": 1, "atoms": [{"atom": "O251", "bonds_angstrom": {"Zr26": 2.162, "Zr40": 2.26, "Zr37": 2.274}, "bond_angles_degrees": [103.6, 105.0, 143.4], "iao_charge": -0.62}, {"atom": "O90", "bonds_angstrom": {"Zr40": 2.079, "Zr6": 2.156, "Zr28": 2.625}, "bond_angles_degrees": [97.2, 101.6, 159.8], "iao_charge": -0.68, "iao_charge_in_the_clean_stack": -0.81}, {"atom": "Zr10", "bonds_angstrom": {"O97": 2.063, "O111": 2.072, "O70": 2.106, "O42": 2.173, "O214": 2.181, "O219": 2.313, "O87": 2.34}, "iao_charge": 1.62, "iao_charge_in_the_clean_stack": 1.65}, {"atom": "O198", "bonds_angstrom": {"Al144": 1.773, "Zr35": 1.911}, "bond_angles_degrees": [127.7], "iao_charge": -0.81, "iao_charge_in_the_clean_stack": -0.85}, {"atom": "Zr11", "bonds_angstrom": {"O236": 2.056, "O79": 2.065, "O105": 2.078, "O49": 2.128, "O61": 2.218, "O92": 2.378}, "iao_charge": 1.74, "iao_charge_in_the_clean_stack": 1.76}, {"atom": "O113", "bonds_angstrom": {"Al121": 1.775, "Al122": 1.968, "Zr18": 2.03}, "bond_angles_degrees": [100.2, 109.2, 135.1], "iao_charge": -0.87, "iao_charge_in_the_clean_stack": -0.84}, {"atom": "Zr34", "bonds_angstrom": {"O193": 1.948, "O87": 2.001, "O236": 2.046, "O230": 2.057, "O189": 2.32, "O68": 2.353}, "iao_charge": 1.67, "iao_charge_in_the_clean_stack": 1.64}, {"atom": "O42", "bonds_angstrom": {"Zr32": 1.974, "Zr1": 2.142, "Zr10": 2.173}, "bond_angles_degrees": [103.1, 107.0, 119.0], "iao_charge": -0.75, "iao_charge_in_the_clean_stack": -0.76}], "new_bonds_angstrom": {"Zr10–O111": 2.07, "Zr22–O53": 2.51, "Zr26–O251": 2.16, "Zr32–O214": 2.75, "Zr34–O68": 2.35, "Zr37–O219": 2.27, "Zr37–O251": 2.27, "Zr38–O87": 2.39, "Zr40–O251": 2.26, "O113–Al122": 1.97}, "broken_bonds_angstrom": {"Zr10–O198": 3.07, "Zr11–O113": 3.61, "Zr34–O42": 3.14, "Zr34–O214": 3.33, "Zr37–O236": 3.39, "Zr38–O120": 3.19}, "largest_move_of_a_host_atom_angstrom": {"within 5 Å": 1.68, "beyond": 0.9}, "hirshfeld_spins": {"O251": 0.49, "O90": 0.41}, "hyperfine_couplings_MHz": [{"atom": "O251", "isotope": "O-17", "isotropic": -86.7, "principal_values": [-258.3, -1.4, -0.3]}, {"atom": "O90", "isotope": "O-17", "isotropic": -74.5, "principal_values": [-217.2, -3.5, -2.8]}, {"atom": "O111", "isotope": "O-17", "isotropic": -17.2, "principal_values": [-35.3, -8.3, -8.1]}, {"atom": "Zr40", "isotope": "Zr-91", "isotropic": 14.0, "principal_values": [13.0, 14.1, 15.0]}], "localised_orbitals": [{"eV": 2.59, "spin": "down", "filling": 0.0, "share_on_the_near_atoms": 0.89, "largest_shares": {"O251": 0.42, "O90": 0.35}}], "included_correction_for_periodic_images_eV": -0.02, "near_atoms_angstrom": {"O90": [-0.07, -1.06, -0.33], "O251": [-0.74, 0.83, -1.17], "Zr40": [-1.39, 0.04, 0.85], "O104": [-0.53, 1.89, 1.19], "O56": [2.2, 1.41, -0.16], "Zr26": [0.44, 2.57, -0.68], "O226": [-0.16, -0.86, 2.62], "Zr6": [1.66, -2.22, -0.88], "O89": [-2.66, -1.04, -0.59], "O213": [2.19, -1.66, 1.17], "Zr28": [-1.65, -1.89, -2.25], "O47": [-3.17, 1.15, 0.67], "O194": [3.25, -0.94, -0.99], "O179": [-2.71, -1.46, 1.76], "Zr8": [0.84, -2.68, 2.18], "O79": [-0.49, -0.6, -3.53], "Zr37": [-1.44, 1.17, -3.3], "O111": [-0.97, 2.93, -2.32], "O92": [2.34, -0.31, -3.32], "Zr11": [0.88, -1.4, -4.85], "O87": [-0.77, 2.42, -4.83], "Zr1": [1.0, -4.56, -3.16], "O219": [-3.1, 2.51, -4.07], "O97": [-0.84, -5.25, -2.53], "Zr10": [-1.66, 4.29, -3.73], "O236": [0.57, 0.33, -5.91], "O105": [0.72, -3.48, -4.88], "O70": [-3.16, 4.77, -2.33], "O193": [2.3, 2.71, -5.08], "O61": [3.03, -1.71, -5.31], "O49": [-0.7, -1.78, -6.23], "Zr34": [0.72, 2.35, -6.17], "O42": [0.23, 4.99, -4.55], "Zr35": [-4.27, -3.23, -4.68], "Zr18": [4.12, 2.02, -5.79], "O113": [3.18, 0.55, -6.83], "O214": [-1.95, 4.33, -5.89], "O189": [-1.15, 1.79, -7.42], "Al121": [3.41, -1.2, -7.03], "Zr32": [0.22, -5.03, -6.26], "O198": [-3.73, -4.99, -5.19], "O230": [0.75, 4.17, -7.12], "O68": [1.39, 2.08, -8.4], "Al144": [-3.09, 5.49, -6.76], "Al122": [3.08, 1.4, -8.61]}}, "change of HSE06's formation energy in a cell of twice the area, eV": 0.3, "higher_forms_without_the_electronic_search": {"HSE06": [{"eV_higher": 0.09, "net_spin_moment_mu_B": 1, "new_bonds_angstrom": {"Zr5–O251": 2.22, "Zr6–O251": 2.2, "Zr8–O90": 2.26, "Zr19–O234": 2.36, "Zr26–O251": 2.28}, "broken_bonds_angstrom": {"Zr6–O234": 3.16, "Zr28–O90": 3.19}}], "r²SCAN": [{"eV_higher": 0.04, "net_spin_moment_mu_B": 1, "new_bonds_angstrom": {"Zr5–O251": 2.23, "Zr6–O251": 2.18, "Zr8–O90": 2.27, "Zr19–O234": 2.39, "Zr26–O251": 2.3}, "broken_bonds_angstrom": {"Zr6–O234": 3.14, "Zr28–O90": 3.16}}, {"eV_higher": 0.13, "net_spin_moment_mu_B": 1, "new_bonds_angstrom": {"Zr8–O90": 2.44, "Zr10–O111": 2.08, "Zr11–O57": 2.73, "Zr22–O53": 2.48, "Zr26–O251": 2.05, "Zr32–O214": 2.68, "Zr34–O68": 2.52, "Zr37–O219": 2.31, "Zr37–O251": 2.11, "Zr38–O87": 2.39, "Zr40–O251": 2.23, "O113–Al122": 1.98}, "broken_bonds_angstrom": {"Zr11–O113": 3.64, "Zr20–O194": 2.92, "Zr28–O90": 2.95, "Zr34–O42": 3.04, "Zr34–O214": 3.12, "Zr37–O86": 2.88, "Zr37–O236": 3.59, "Zr38–O120": 3.23}}, {"eV_higher": 0.21, "net_spin_moment_mu_B": 1, "new_bonds_angstrom": {"Zr6–O251": 2.05, "Zr8–O90": 2.19, "Zr28–O251": 2.57, "Zr31–O90": 2.33, "Zr40–O251": 2.14}, "broken_bonds_angstrom": {"Zr6–O90": 3.19, "Zr28–O90": 3.21}}]}}, {"charge": "−2", "formation_energy_eV": {"HSE06": 4.1, "HISS": 4.98, "r²SCAN": 2.4}, "in_HSE06": {"net_spin_moment_mu_B": 0, "atoms": [{"atom": "O251", "bonds_angstrom": {"Zr26": 2.06, "Zr37": 2.128, "Zr40": 2.204}, "bond_angles_degrees": [105.3, 105.8, 142.2], "iao_charge": -0.79}, {"atom": "Zr10", "bonds_angstrom": {"O111": 2.02, "O97": 2.091, "O70": 2.095, "O42": 2.158, "O214": 2.187, "O219": 2.363, "O87": 2.375}, "iao_charge": 1.61, "iao_charge_in_the_clean_stack": 1.65}, {"atom": "O198", "bonds_angstrom": {"Al144": 1.776, "Zr35": 1.916}, "bond_angles_degrees": [127.1], "iao_charge": -0.82, "iao_charge_in_the_clean_stack": -0.85}, {"atom": "Zr11", "bonds_angstrom": {"O79": 2.061, "O236": 2.072, "O105": 2.096, "O49": 2.155, "O61": 2.248, "O92": 2.324, "O57": 2.719}, "iao_charge": 1.73, "iao_charge_in_the_clean_stack": 1.76}, {"atom": "O113", "bonds_angstrom": {"Al121": 1.774, "Al122": 1.962, "Zr18": 2.041}, "bond_angles_degrees": [100.3, 111.5, 135.0], "iao_charge": -0.87, "iao_charge_in_the_clean_stack": -0.84}, {"atom": "Zr28", "bonds_angstrom": {"O222": 1.911, "O57": 2.096, "O58": 2.105, "O89": 2.108, "O79": 2.164, "O184": 2.382}, "iao_charge": 1.62, "iao_charge_in_the_clean_stack": 1.62}, {"atom": "O90", "bonds_angstrom": {"Zr40": 1.996, "Zr6": 2.111, "Zr8": 2.354}, "bond_angles_degrees": [85.8, 108.4, 159.0], "iao_charge": -0.8, "iao_charge_in_the_clean_stack": -0.81}, {"atom": "Zr34", "bonds_angstrom": {"O193": 1.952, "O87": 1.983, "O236": 2.045, "O230": 2.066, "O189": 2.304, "O68": 2.455}, "iao_charge": 1.66, "iao_charge_in_the_clean_stack": 1.64}], "new_bonds_angstrom": {"Zr8–O90": 2.35, "Zr10–O111": 2.02, "Zr11–O57": 2.72, "Zr22–O53": 2.42, "Zr26–O251": 2.06, "Zr32–O214": 2.74, "Zr34–O68": 2.46, "Zr37–O219": 2.28, "Zr37–O251": 2.13, "Zr38–O87": 2.39, "Zr40–O251": 2.2, "O113–Al122": 1.96}, "broken_bonds_angstrom": {"Zr10–O198": 3.0, "Zr11–O113": 3.68, "Zr28–O90": 3.07, "Zr34–O42": 3.1, "Zr34–O214": 3.26, "Zr37–O86": 2.89, "Zr37–O236": 3.57, "Zr38–O120": 3.25}, "largest_move_of_a_host_atom_angstrom": {"within 5 Å": 1.83, "beyond": 0.84}, "included_correction_for_periodic_images_eV": 0.04, "near_atoms_angstrom": {"O90": [0.02, -1.37], "Zr40": [-1.27, 0.02, 0.79], "O251": [-0.73, 0.91, -1.15], "O104": [-0.5, 1.88, 1.23], "O56": [2.24, 1.36], "Zr26": [0.42, 2.56, -0.68], "O89": [-2.57, -1.04, -0.6], "O226": [-0.16, -0.82, 2.74], "Zr6": [1.66, -2.2, -0.87], "O213": [2.33, -1.73, 1.17], "Zr8": [0.77, -2.6, 2.01], "O47": [-3.14, 1.15, 0.66], "Zr28": [-1.71, -1.89, -2.33], "O179": [-2.69, -1.4, 1.78], "O57": [0.24, -2.64, -2.41], "O194": [3.31, -1.0, -1.04], "O79": [-0.57, -0.5, -3.54], "Zr37": [-1.48, 1.26, -3.11], "O111": [-0.96, 3.1, -2.32], "O92": [2.29, -0.33, -3.28], "O184": [-3.08, 0.02, -2.75], "O58": [-2.36, -3.49, -1.13], "Zr11": [0.84, -1.39, -4.75], "O222": [-2.72, -2.63, -3.77], "O87": [-0.8, 2.39, -4.77], "O219": [-3.13, 2.53, -4.04], "O97": [-0.82, -5.16, -2.54], "O236": [0.56, 0.33, -5.88], "Zr10": [-1.67, 4.35, -3.74], "O105": [0.72, -3.47, -4.89], "O193": [2.27, 2.72, -5.04], "O70": [-3.15, 4.83, -2.34], "O61": [3.0, -1.7, -5.27], "O49": [-0.73, -1.77, -6.18], "Zr34": [0.67, 2.36, -6.09], "O42": [0.23, 5.0, -4.54], "Zr35": [-4.32, -3.25, -4.72], "Zr18": [4.08, 2.03, -5.77], "O113": [3.17, 0.54, -6.84], "O214": [-1.93, 4.32, -5.91], "O189": [-1.15, 1.79, -7.39], "Al121": [3.39, -1.22, -6.97], "O198": [-3.71, -5.0, -5.19], "O230": [0.76, 4.16, -7.1], "O68": [1.39, 2.11, -8.43], "Al144": [-3.08, 5.47, -6.77], "Al122": [3.07, 1.39, -8.6]}}, "change of HSE06's formation energy in a cell of twice the area, eV": 0.48, "higher_forms_without_the_electronic_search": {"HSE06": [{"eV_higher": 0.18, "net_spin_moment_mu_B": 0, "new_bonds_angstrom": {"Zr1–O77": 2.33, "Zr8–O90": 2.06, "Zr10–O111": 2.04, "Zr11–O57": 2.21, "Zr19–O234": 2.42, "Zr21–O102": 2.62, "Zr22–O53": 2.3, "Zr26–O251": 2.04, "Zr32–O214": 2.34, "Zr34–O68": 2.17, "Zr34–O113": 2.62, "Zr37–O92": 2.26, "Zr37–O193": 2.35, "Zr37–O249": 2.17, "Zr38–O87": 2.36, "Zr40–O251": 2.09, "O113–Al122": 1.98}, "broken_bonds_angstrom": {"Zr6–O234": 3.22, "Zr8–O77": 3.22, "Zr10–O198": 3.66, "Zr11–O113": 3.81, "Zr28–O90": 3.38, "Zr34–O42": 3.41, "Zr34–O214": 3.61, "Zr37–O86": 3.87, "Zr37–O184": 4.15, "Zr38–O120": 3.41, "Zr40–O50": 3.12, "O68–Al143": 2.31, "Al141–O200": 2.33}}], "r²SCAN": [{"eV_higher": 0.11, "net_spin_moment_mu_B": 0, "new_bonds_angstrom": {"Zr1–O77": 2.34, "Zr6–O92": 2.8, "Zr6–O251": 2.57, "Zr8–O90": 2.05, "Zr10–O111": 2.07, "Zr11–O57": 2.22, "Zr19–O234": 2.41, "Zr21–O102": 2.58, "Zr22–O53": 2.37, "Zr26–O251": 2.11, "Zr32–O214": 2.33, "Zr34–O68": 2.18, "Zr34–O113": 2.53, "Zr37–O92": 2.26, "Zr37–O193": 2.35, "Zr37–O249": 2.19, "Zr38–O87": 2.35, "Zr40–O251": 2.14, "O113–Al122": 1.99}, "broken_bonds_angstrom": {"Zr6–O234": 3.31, "Zr8–O77": 3.2, "Zr10–O198": 3.73, "Zr11–O113": 3.81, "Zr28–O90": 3.4, "Zr34–O42": 3.43, "Zr34–O214": 3.67, "Zr37–O86": 3.84, "Zr37–O184": 4.16, "Zr38–O120": 3.38, "Zr40–O50": 3.09, "Al141–O200": 2.32}}, {"eV_higher": 0.4, "net_spin_moment_mu_B": 0, "new_bonds_angstrom": {"Zr1–O77": 2.32, "Zr6–O92": 2.81, "Zr6–O251": 2.12, "Zr8–O90": 2.02, "Zr11–O57": 2.3, "Zr19–O234": 2.36, "Zr26–O251": 2.26, "Zr37–O175": 2.72, "Zr37–O219": 2.29, "Zr40–O251": 2.11, "O113–Al122": 2.0}, "broken_bonds_angstrom": {"Zr6–O234": 3.39, "Zr8–O77": 3.27, "Zr11–O113": 3.72, "Zr28–O90": 3.38, "Zr37–O236": 3.38, "Zr40–O50": 3.05}}, {"eV_higher": 0.44, "net_spin_moment_mu_B": 0, "new_bonds_angstrom": {"Zr6–O251": 2.06, "Zr8–O90": 2.38, "Zr12–O117": 2.63, "Zr15–O90": 2.15, "Zr22–O103": 2.2, "Zr28–O251": 2.44, "Zr29–O179": 2.43, "Zr31–O90": 2.17, "Zr40–O251": 2.11, "O109–Al170": 2.04}, "broken_bonds_angstrom": {"Zr6–O90": 4.2, "Zr7–O109": 3.09, "Zr15–O103": 3.3, "Zr15–O226": 3.25, "Zr28–O90": 3.87, "Zr40–O179": 3.14}}, {"eV_higher": 0.7, "net_spin_moment_mu_B": 0, "new_bonds_angstrom": {"Zr6–O251": 2.09, "Zr8–O90": 2.06, "Zr19–O234": 2.37, "Zr26–O251": 2.24, "Zr37–O219": 2.61, "Zr40–O251": 2.15}, "broken_bonds_angstrom": {"Zr6–O234": 3.36, "Zr28–O90": 3.24}}]}}], "to_add_to_HSE06's_formation_energies_eV": {"with O from amorphous ZrO₂ that is in equilibrium with the element Zr": 5.16}, "agreement_of_the_functionals": {"formation_energies_of_one_sign": "5 of 5"}, "run_times": ["r²SCAN relaxation in our DFT code, 38 runs (250 to 251 atoms): 46 to 1,560 s each on 16 vCPUs (AMD EPYC, AMD EPYC 9755, Intel Xeon, Intel Xeon 6975P-C).", "search of the defect's forms with the learned potential PET-MAD, 2 runs (251 atoms): 527 to 938 s each on 16 vCPUs (AMD EPYC).", "r²SCAN single point with a search for lower states in our DFT code, 6 runs (250 to 251 atoms): 138 to 587 s each on 16 vCPUs (AMD EPYC, Intel Xeon).", "r²SCAN rough single points on the proposed forms in our DFT code, 5 runs (251 atoms): 96 to 277 s each on 16 vCPUs (AMD EPYC, Intel Xeon).", "relaxations with a learned potential, and not DFT, 10 runs (251 atoms): 7 to 24 s each on one shared H100.", "r²SCAN relaxation in our DFT code, 7 runs (250 to 251 atoms): 13 to 24 s each on one H100.", "r²SCAN single point with a search for lower states in our DFT code (251 atoms): 13 s on one H100.", "HSE06 relaxation in our DFT code (250 atoms): 357 s on 16 vCPUs (AMD EPYC).", "HSE06 single point with a search for lower states in our DFT code (250 atoms): 613 s on 32 vCPUs (AMD EPYC).", "HSE06 relaxation in our DFT code, 17 runs (251 to 501 atoms): 19 to 136 s each on one H100.", "HSE06 single point with a search for lower states in our DFT code, 8 runs (251 atoms): 38 to 104 s each on one H100.", "HISS single point with a search for lower states in our DFT code, 5 runs (251 atoms): 64 to 83 s each on one H100.", "HISS single point with a search for lower states in our DFT code (250 atoms): 638 s on 32 vCPUs (AMD EPYC).", "TASK single point with a search for lower states in our DFT code, 5 runs (251 atoms): 14 to 16 s each on one H100.", "TASK single point with a search for lower states in our DFT code (250 atoms): 159 s on 16 vCPUs (AMD EPYC)."]}